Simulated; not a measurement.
{"material": "amorphous SiO₂/largely crystalline HfO₂ with an oxide layer of 75% Li and 25% Y", "family": "dipole layers between amorphous silica and largely crystalline hafnia", "design": {"dopant": "Y", "codopant": "Li", "share": 75}, "added_cations_1e14_per_cm2": {"Li": 5.44, "Y": 1.81}, "method": "Learned potentials made this structure. NEP89 quenched the two films, and PET-MAD relaxed them, and then, with every mass set to 25 u, melted the middle of the stack at 5000 K, held it at 3200 K for 4.5 ps, cooled it to 1400 K in 9 ps and then to 100 K, and relaxed it. r²SCAN at 500 eV (PAW, Γ point, dipole correction) then relaxed it for up to 12 steps, towards 0.12 eV/Å. Atoms tagged 0 stayed where the potentials put them, and those tagged 2 moved as one body. The undoped stacks' and crystalline oxides' values were calculated beforehand in the DFT code, with the same PAW files. A threshold shift is the vacuum step of a blank, which is the same stack with a layer of HfO₂, less this stack's.", "check_against_measurements": "This method missed its check: for six elements, differences between mean shifts were 0.32 V off, where 0.25 was allowed and predicting no change gives 0.44. That supports a large change's direction, and not its size. The other quantities are unchecked. No measured shift was compared for Li. Measured with Y alone, in other stacks: −0.14 V for 0.1 nm of its oxide, and −0.22 V for 0.7 nm (Zheng et al., IEEE Transactions on Electron Devices, 2022).", "limits": "There is no silicon channel, gate metal or fixed charge, and the layer was put at the interface by hand. The potentials have no explicit long-range electrostatics. PET-MAD's energies favour large dipoles more than r²SCAN's do, so it probably exaggerates differences between layers. The slab's free faces can set its gap. The melt's height is fixed by an assumed volume for each oxide, which the added thickness mostly repeats.", "note": "This is one small glass. Its step scatters from glass to glass by 0.6 to 1.2 V, depending on the layer, so only the mean of many is a prediction. A state's shares are as the DFT code divides it among the atoms, and another division would give other shares.", "zero_of_the_shifts": "The blank only adds HfO₂ to HfO₂, which should shift nothing, yet its vacuum step lies 0.26 ± 0.05 V from that of the stack with no layer, for an unknown cause. So the zero of these shifts is unsure by about that much, and those from the blank were mostly more negative than the measured ones.", "threshold_shift_of_all_cells_V": {"mean": -0.751, "standard_error": 0.082, "cells": 127, "mean_from_the_stack_with_no_layer": -0.49}, "r2SCAN": {"vacuum_step_hafnia_less_silica_eV": -0.631, "slab_gap_eV": 4.49, "highest_filled_state_shares": {"Si": 0.0, "O": 0.95, "Hf": 0.05, "Li": 0.0, "Y": 0.0}, "lowest_empty_state_shares": {"Si": 0.06, "O": 0.58, "Hf": 0.22, "Li": 0.09, "Y": 0.06}, "threshold_shift_V": -0.842, "largest_force_left_eV_per_angstrom": 0.113, "dopants": {"Li": {"effective_coordination_number": 3.13, "oxygen_bond_angstrom": 1.941, "share_of_its_oxygens_on_Si": 0.47, "share_of_its_oxygens_on_Hf": 0.74}, "Y": {"effective_coordination_number": 5.4, "oxygen_bond_angstrom": 2.259, "share_of_its_oxygens_on_Si": 0.33, "share_of_its_oxygens_on_Hf": 0.67}}, "Si_O_Si_bridges": 43, "oxygens_on_one_Si": 10, "O_O_bonds": 0}, "structure_from_the_learned_potentials": {"cell_angstrom": [10.5, 10.5, 28.0], "elements": "Si Si O O O O O Si O O Si O O O Si O O O Si O O Si Si O O O O Si O O O O Si O Si O Si O Si O O O O O Si O Si Si Si O O Si Si O O O O O O Si O O O O O Si O Si Si O Si O O O O Hf O Hf Hf Hf O O O O O O Hf Hf Hf O O O Hf Hf Hf O O O O O Hf O O O O Hf Hf O O Hf O Hf O O O Hf Hf O O O Hf Hf O O Hf O Hf Hf O Hf O Hf O O O O O O O O O O O O O O O Li Li Li O Li Y Y O Li O Li", "tags": "00011101010000001100100100011011000111101101111110000000010110110001011022212212211211211212211211212222111122221212121212111122212211111111222211111111111111", "positions_angstrom": [[7.484, 8.54, 6.267], [7.099, 0.85, 6.256], [1.597, 6.34, 5.925], [1.955, 1.155, 10.082], [8.356, 6.298, 11.916], [8.139, 9.866, 11.781], [4.735, 9.194, 8.934], [2.164, 7.567, 11.292], [6.748, 2.186, 5.389], [8.986, 3.801, 12.318], [2.865, 2.581, 6.392], [6.34, 3.605, 7.5], [8.898, 7.745, 6.314], [1.711, 3.65, 5.955], [1.023, 4.974, 6.566], [5.766, 0.5, 7.155], [5.878, 6.927, 11.686], [0.237, 5.579, 12.986], [5.43, 6.338, 6.031], [4.28, 2.982, 5.752], [3.033, 10.243, 13.606], [6.027, 9.98, 8.406], [9.657, 0.68, 8.086], [6.688, 5.281, 9.898], [5.428, 6.012, 7.646], [2.886, 7.628, 7.882], [1.308, 4.886, 8.168], [4.836, 2.884, 11.911], [1.574, 6.519, 10.259], [9.919, 5.189, 6.374], [6.802, 0.013, 9.705], [4.91, 4.493, 12.289], [6.574, 5.019, 8.282], [10.076, 2.051, 8.88], [5.82, 3.424, 5.959], [1.567, 3.431, 10.152], [3.818, 1.086, 14.061], [6.192, 2.044, 12.058], [4.784, 6.09, 12.556], [6.456, 7.503, 5.601], [10.38, 1.752, 11.617], [9.98, 5.128, 10.29], [7.07, 8.876, 7.815], [3.346, 6.741, 12.058], [7.177, 6.59, 10.803], [7.73, 7.946, 10.087], [9.607, 5.234, 11.894], [9.733, 2.514, 12.939], [8.053, 9.565, 10.199], [3.097, 2.569, 7.991], [2.08, 8.963, 5.796], [1.762, 10.338, 6.626], [2.645, 7.499, 6.277], [8.332, 1.097, 7.276], [2.472, 10.2, 8.07], [7.482, 9.965, 5.455], [10.321, 6.966, 8.325], [2.685, 8.797, 10.338], [4.007, 6.961, 5.588], [0.551, 5.822, 9.275], [8.662, 1.603, 13.705], [2.395, 1.121, 5.871], [9.327, 10.048, 9.255], [4.231, 2.788, 10.362], [0.201, 0.15, 6.955], [9.241, 6.435, 7.204], [7.943, 5.784, 7.895], [0.578, 2.108, 10.209], [3.154, 8.936, 8.804], [1.4, 8.32, 12.463], [2.851, 2.514, 9.601], [5.884, 4.93, 5.303], [5.543, 4.196, 20.681], [5.546, 7.697, 20.674], [8.071, 0.703, 20.875], [0.022, 7.784, 18.428], [8.068, 7.701, 20.872], [4.287, 0.696, 22.258], [5.779, 0.872, 18.466], [9.536, 4.199, 22.27], [2.817, 7.693, 20.865], [4.778, 6.621, 14.058], [1.438, 7.839, 17.043], [0.296, 0.709, 20.676], [3.688, 2.2, 12.846], [2.176, 5.979, 15.371], [4.288, 4.194, 22.263], [7.122, 0.527, 13.195], [2.739, 9.423, 17.405], [5.577, 2.448, 22.638], [7.032, 4.239, 16.963], [0.292, 4.197, 20.687], [9.537, 7.7, 22.259], [8.166, 5.93, 17.018], [0.275, 4.074, 18.528], [3.137, 2.442, 22.692], [9.458, 9.682, 18.317], [3.815, 8.668, 15.926], [0.328, 9.451, 22.621], [5.416, 0.865, 14.368], [1.705, 9.447, 21.154], [0.294, 7.695, 20.676], [2.821, 0.7, 20.867], [3.138, 9.444, 22.679], [1.494, 5.945, 18.937], [0.15, 0.728, 18.586], [5.53, 4.234, 18.295], [4.838, 6.02, 17.285], [8.387, 5.955, 22.691], [9.54, 0.7, 22.261], [5.547, 0.707, 20.679], [1.701, 2.447, 21.166], [9.385, 5.182, 15.618], [5.576, 9.448, 22.625], [3.411, 4.224, 18.044], [6.953, 5.949, 21.163], [2.911, 2.344, 17.316], [8.068, 4.2, 20.884], [6.775, 7.552, 16.805], [3.138, 5.949, 22.689], [5.624, 7.586, 18.522], [6.955, 9.451, 21.162], [1.61, 2.407, 19.039], [6.727, 5.942, 19.037], [0.6, 4.77, 14.87], [9.606, 2.454, 18.298], [4.285, 7.694, 22.253], [1.7, 5.944, 21.166], [8.389, 9.45, 22.69], [2.821, 6.142, 17.357], [0.327, 5.951, 22.637], [6.953, 2.45, 21.168], [1.408, 9.459, 19.077], [0.396, 2.887, 14.016], [6.479, 9.433, 18.881], [3.801, 0.505, 18.113], [1.372, 0.632, 16.967], [7.662, 9.524, 14.41], [1.202, 3.786, 16.716], [4.959, 2.488, 17.288], [8.389, 2.449, 22.697], [5.576, 5.948, 22.63], [0.329, 2.446, 22.64], [2.817, 4.196, 20.881], [7.077, 0.863, 16.968], [9.498, 5.682, 18.495], [9.311, 7.645, 16.848], [1.181, 1.514, 15.161], [7.909, 2.58, 17.59], [6.02, 1.972, 15.816], [3.082, 1.816, 15.341], [2.095, 10.195, 11.909], [2.88, 7.917, 14.17], [7.951, 9.385, 16.565], [6.679, 2.554, 19.122], [8.401, 8.396, 13.078], [3.661, 7.894, 18.433], [5.314, 7.206, 15.673]]}, "structure_after_r2SCAN": {"cell_angstrom": [10.5, 10.5, 28.0], "elements": "Si Si O O O O O Si O O Si O O O Si O O O Si O O Si Si O O O O Si O O O O Si O Si O Si O Si O O O O O Si O Si Si Si O O Si Si O O O O O O Si O O O O O Si O Si Si O Si O O O O Hf O Hf Hf Hf O O O O O O Hf Hf Hf O O O Hf Hf Hf O O O O O Hf O O O O Hf Hf O O Hf O Hf O O O Hf Hf O O O Hf Hf O O Hf O Hf Hf O Hf O Hf O O O O O O O O O O O O O O O Li Li Li O Li Y Y O Li O Li", "tags": "00011101010000001100100100011011000111101101111110000000010110110001011022212212211211211212211211212222111122221212121212111122212211111111222211111111111111", "positions_angstrom": [[7.484, 8.54, 6.267], [7.099, 0.85, 6.256], [1.597, 6.34, 5.925], [1.963, 1.166, 10.078], [8.332, 6.295, 11.891], [8.152, 9.885, 11.751], [4.735, 9.194, 8.934], [2.123, 7.568, 11.265], [6.748, 2.186, 5.389], [8.943, 3.793, 12.274], [2.865, 2.581, 6.392], [6.34, 3.605, 7.5], [8.898, 7.745, 6.314], [1.711, 3.65, 5.955], [1.023, 4.974, 6.566], [5.766, 0.5, 7.155], [5.854, 6.969, 11.637], [0.226, 5.574, 12.894], [5.43, 6.338, 6.031], [4.28, 2.982, 5.752], [2.995, 10.278, 13.516], [6.027, 9.98, 8.406], [9.657, 0.68, 8.086], [6.681, 5.282, 9.892], [5.428, 6.012, 7.646], [2.886, 7.628, 7.882], [1.308, 4.886, 8.168], [4.854, 2.917, 11.845], [1.542, 6.517, 10.243], [9.919, 5.189, 6.374], [6.81, 0.018, 9.694], [4.917, 4.524, 12.231], [6.574, 5.019, 8.282], [10.076, 2.051, 8.88], [5.82, 3.424, 5.959], [1.562, 3.443, 10.154], [3.786, 1.119, 13.959], [6.208, 2.075, 11.986], [4.762, 6.115, 12.497], [6.456, 7.503, 5.601], [10.361, 1.75, 11.591], [9.937, 5.109, 10.243], [7.07, 8.876, 7.815], [3.328, 6.756, 11.991], [7.161, 6.603, 10.782], [7.733, 7.951, 10.066], [9.568, 5.22, 11.845], [9.699, 2.513, 12.902], [8.062, 9.566, 10.18], [3.097, 2.569, 7.991], [2.08, 8.963, 5.796], [1.762, 10.338, 6.626], [2.645, 7.499, 6.277], [8.332, 1.097, 7.276], [2.472, 10.2, 8.07], [7.482, 9.965, 5.455], [10.321, 6.966, 8.325], [2.657, 8.804, 10.325], [4.007, 6.961, 5.588], [0.531, 5.809, 9.265], [8.637, 1.598, 13.674], [2.395, 1.121, 5.871], [9.336, 10.037, 9.238], [4.249, 2.834, 10.299], [0.201, 0.15, 6.955], [9.241, 6.435, 7.204], [7.943, 5.784, 7.895], [0.583, 2.112, 10.202], [3.154, 8.936, 8.804], [1.343, 8.316, 12.425], [2.847, 2.532, 9.598], [5.884, 4.93, 5.303], [5.455, 4.255, 20.532], [5.457, 7.755, 20.525], [7.982, 0.762, 20.726], [-0.027, 7.835, 18.28], [7.98, 7.76, 20.723], [4.198, 0.755, 22.109], [5.714, 0.942, 18.316], [9.448, 4.258, 22.121], [2.728, 7.752, 20.716], [4.739, 6.641, 13.994], [1.377, 7.909, 16.874], [0.208, 0.768, 20.527], [3.684, 2.227, 12.742], [2.128, 6.019, 15.253], [4.2, 4.253, 22.114], [7.094, 0.534, 13.142], [2.678, 9.484, 17.278], [5.488, 2.507, 22.489], [6.968, 4.295, 16.814], [0.204, 4.255, 20.538], [9.448, 7.758, 22.11], [8.098, 5.98, 16.904], [0.197, 4.127, 18.394], [3.049, 2.501, 22.543], [9.405, 9.736, 18.188], [3.806, 8.699, 15.839], [0.24, 9.51, 22.472], [5.379, 0.898, 14.279], [1.617, 9.506, 21.004], [0.206, 7.754, 20.527], [2.732, 0.758, 20.718], [3.05, 9.503, 22.53], [1.417, 6.013, 18.786], [0.083, 0.79, 18.438], [5.468, 4.292, 18.156], [4.774, 6.08, 17.149], [8.299, 6.013, 22.542], [9.452, 0.759, 22.112], [5.459, 0.765, 20.53], [1.613, 2.505, 21.017], [9.346, 5.224, 15.512], [5.488, 9.506, 22.476], [3.356, 4.286, 17.931], [6.864, 6.008, 21.014], [2.85, 2.409, 17.182], [7.98, 4.258, 20.735], [6.721, 7.59, 16.685], [3.05, 6.008, 22.54], [5.541, 7.642, 18.381], [6.867, 9.51, 21.013], [1.54, 2.459, 18.894], [6.661, 6.001, 18.889], [0.56, 4.793, 14.79], [9.545, 2.513, 18.147], [4.197, 7.753, 22.104], [1.612, 6.002, 21.017], [8.301, 9.509, 22.541], [2.768, 6.204, 17.234], [0.239, 6.01, 22.488], [6.864, 2.509, 21.019], [1.349, 9.517, 18.925], [0.367, 2.902, 13.957], [6.41, 9.489, 18.705], [3.737, 0.563, 17.972], [1.306, 0.676, 16.814], [7.61, 9.529, 14.336], [1.165, 3.831, 16.598], [4.889, 2.552, 17.149], [8.301, 2.508, 22.548], [5.488, 6.007, 22.481], [0.24, 2.505, 22.491], [2.729, 4.254, 20.732], [7.015, 0.941, 16.826], [9.428, 5.729, 18.37], [9.251, 7.696, 16.722], [1.158, 1.5, 15.038], [7.842, 2.638, 17.443], [5.982, 2.083, 15.69], [3.039, 1.867, 15.216], [2.065, 10.197, 11.844], [2.846, 7.929, 14.116], [7.868, 9.436, 16.505], [6.614, 2.617, 18.971], [8.455, 8.45, 13.054], [3.575, 7.938, 18.314], [5.28, 7.244, 15.576]]}, "run_times": ["melt and quench of 2 cells with the learned potential PET-MAD, 64 runs (158 atoms): 1,985 to 5,179 s each on 4 vCPUs (AMD EPYC, Intel Xeon).", "r²SCAN relaxation, 127 runs (158 atoms): 90 to 595 s each on 16 vCPUs (AMD EPYC, Intel Xeon).", "HSE06 single point, 4 runs (158 atoms): 403 to 1,016 s each on 16 vCPUs (AMD EPYC, Intel Xeon)."]}